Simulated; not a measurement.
{"reaction": "[Rh(H₂O)₆]³⁺ + C₃H₃N₂⁻ ⇌ [Rh(C₃H₄N₂)(OH)(H₂O)₄]²⁺ + H₂O", "what": "Binding of C₃H₃N₂⁻, to give Rh(III) with 1 × pyrazole, at a net charge of +2", "ligand": {"name": "pyrazole", "as_a_neutral_molecule": "C₃H₄N₂", "SMILES_without_its_movable_protons,_and_with_its_donors_numbered": "c1cc[n-:1][n:2]1"}, "about": "An equilibrium in water at 25 °C and infinite dilution, of the sort that decides what wet etches, cleans and polishes dissolve and keep in solution. A complex here has one central atom, and is given in its lowest form found, with whatever number of bound waters that has. Ions and ligands are crossed to fill series, so many of these species would really precipitate, polymerise or react further, or form too slowly to be seen, and none of that is considered.", "series": ["Binding of C₃H₃N₂⁻, to give M(III) with 1 × pyrazole, at a net charge of +2", "Binding of L, with a charge of −1, to give Rh(III) with 1 × L, at a net charge of +2", "Binding of C₃H₃N₂⁻, to give Rh(III) with n × pyrazole, at a net charge of +3 − n"], "method": {"solvent": "There are two models of the water, both inside a continuum. The fuller one gives each solute 12 explicit outer waters, beyond any that are bound to its centre. The other has no outer waters. The continuum has no hydrogen bonds, and hydrates small or highly charged ions too weakly, so without outer waters a reaction that neutralises charge is often too favourable by many powers of ten.", "structures": "The learned potential OrbMol-v2, with a cheap continuum and corrections from DFT, searched the number of bound waters, the donors, the protons' places, the shape and the conformation. The lowest forms were then relaxed in B3LYP-D4 by PySCF, in C-PCM water with SMD's radii, with def2-SVP on H to F, def2-TZVP on heavier atoms (less the main groups' f functions), and diffuse functions on N, chalcogens and halogens. They were ranked by their free energy in ωB97M-V, the main method, less 8 kJ/mol for each bound water, which is our estimate of its gain from outer waters. The lowest was given outer waters, as were any close second and any likely form with one or two more bound waters, which may last only among outer ones. The lowest of those was then taken, by that method and the potential's vibrations, or by DFT's own where those were in doubt. It's used in every method. The model with no outer waters uses the form from which that cluster was begun, which needn't be its own lowest. Except under its clusters, a species is described below as it is with no outer waters.", "outer_waters": "The learned potential searched about 250 arrangements of the outer waters on that form, and B3LYP-D4 relaxed the whole of the likeliest cluster in which the solute keeps its protons and ligands. Its vibrations are from one-sided differences of DFT's forces, less the potential's estimate of their anharmonic error. A solute X has the chemical potential of X(H₂O)₁₂, less that of (H₂O)₁₂ at a twelfth of the liquid's concentration. One minimum so stands for the liquid's many arrangements. Bound waters may come off as it relaxes, which leaves more than 12 outer ones, and those further ones are subtracted at water's own chemical potential. The solute's conformation isn't searched again among the waters, so it may keep an inner hydrogen bond that they would really open. A free ligand, or an ion with only water's ligands, usually has the mean of two or three independent searches. Any CCSD(T) value with outer waters is ωB97M-V's, plus what CCSD(T) changes in the reaction without them, in which each proton is for this counted as H₃O⁺ less H₂O. There is none if a species has another form among the waters.", "free_energies": "All methods share the terms for nuclear motion: a rigid rotor with B3LYP-D4's unscaled harmonic vibrations, from differences of its forces, with Grimme's free-rotor entropy for modes under about 100 cm⁻¹. Small imaginary wavenumbers, which waters' nearly free turns often give, count as real. The terms include the spin's multiplicity and the symmetry number, which for a complex and its clusters is that of its donors on the nearest ideal polyhedron, halved if it's chiral and its ligand isn't. A linear complex has the whole molecule's, if that is larger. Other forms, conformers and orbital degeneracy aren't counted. Solutes are at 1 mol/L, and water is the pure liquid.", "energies": "Final energies are single points by PySCF, in the def2-TZVPD basis with density fitting, in SMD's continuum of water at 25 °C, with SMD18's radii for Br and I and at least 2 Å for each metal. Elements past Kr have def2's scalar-relativistic core potentials, and there is no other relativity, no spin–orbit coupling and no counterpoise correction. The second continuum is C-PCM, with 1.2 times the van der Waals radii (1.32 Å for H, and at least 2.4 Å for metals) and no surface tensions. The values in a vacuum are on the same structures. There most ions with two or more negative charges don't bind their last electrons, which only the basis holds in. CCSD(T) is a composite estimate of its basis limit in a vacuum, with ωB97M-V's solvation energy added: Hartree–Fock in quadruple zeta, MP2's correlation extrapolated from triple and quadruple zeta (both by PySCF), and Psi4's DLPNO-CCSD(T) less its local MP2 in triple zeta, with its normal cut-offs, but for a tight one on pairs and looser ones on triples. The bases are jun-cc-pV(n+d)Z for H, B to F and Al to Cl, cc-pwCVnZ for the d block, and aug-cc-pwCVnZ less its highest diffuse shell for the heavier p block, with core potentials from Cu on. The d block's outer cores and the heavier p block's d shells are correlated, and other cores are frozen. On 14 small reactions of ours, the local approximation was 0.014 eV (0.6% of their mean size) from canonical CCSD(T) on average, and at most 0.04 eV (3%), and bound every complex a little too weakly.", "water": "With outer waters, a water molecule's chemical potential is the step from (H₂O)₁₂ to (H₂O)₁₃, by the means of about 16 searches of each. Without them, it's that of one molecule in the continuum, at 55.34 mol/L.", "properties": "Charges, spins and Wiberg's bond orders are of ωB97M-V's orbitals in SMD, in intrinsic atomic orbitals that are built on the free atoms' Hartree–Fock orbitals. The frontier levels are that calculation's too, where the lowest empty one is often a diffuse state, and the dipole is about the centre of mass.", "tests": "Of 464 species that were searched again with twice the starts, 13 came out over 14 kJ/mol lower with outer waters, which is 2.5 powers of ten in a constant, and 13 as much higher. The largest fall was 25 kJ/mol. Of 925 searches of outer waters on ions that had several, 1 ended over 25 kJ/mol above their middle one, or the lower of two. Such a stray is left out, but wouldn't be noticed in a complex with a ligand, which nearly always has only one. In 189 reactions with no outer waters, ωB97M-V/def2-QZVPPD was 2.9 kJ/mol from the main method on average (4.2% of their free energies' mean size). In 189 reactions with no outer waters, ωB97M-V by Psi4 was 0.9 kJ/mol from the main method on average (1.3% of their free energies' mean size).", "runs": "The runs below include those on rival forms, whose warnings needn't apply to the forms that are used."}, "results": [{"model": "with 12 outer waters", "equation": "[Rh(H₂O)₆]³⁺ + C₃H₃N₂⁻ ⇌ [Rh(C₃H₄N₂)(OH)(H₂O)₄]²⁺ + H₂O", "known_error": "Against 553 binding constants that were measured, or follow from measured constants, ωB97M-V's values with 12 outer waters were 2.5 powers of ten off on average (50% of their mean size), with a mean error of +1.8. The other methods' average misses were: PBE0-D3(BJ) 3.3, r²SCAN-D4 2.9, CCSD(T) 2.5 (on 131). Between like-charged cases that differ only in the ion or the ligand, the 2741 changes were off by 67% of their measured mean size, and 92% of the 1754 of a power of ten or more had the right sign. Within one oxidation state, the 2708 changes were off by 67% of their measured mean size, and 92% of the 1736 of a power of ten or more had the right sign. The check of ωB97M-V, whose marks were 2 powers of ten, 50% and 85%, was missed. For the 270 with a ligand that we class, like this one, as binding by one donor, the mean error was +0.3, with a standard deviation of 1.9. For the 51 with this case's charges, the mean error was +0.3, with a standard deviation of 2.1. Too few have this ion or this ligand to give an error for those.", "scatter": "Independent searches of one solute's outer waters scatter by about 6 kJ/mol, which here is a standard deviation of about 1.3 in the value.", "log₁₀ K of binding": {"ωB97M-V": 19.9, "PBE0-D3(BJ)": 20.3, "r²SCAN-D4": 20.2, "CCSD(T)": 21.8}, "agreement": "The 4 methods agree in sign, and span 1.9, or 10% of ωB97M-V's value. They share the structures and the model of the water, whose errors aren't in that spread."}, {"model": "with no outer waters", "equation": "[Rh(H₂O)₆]³⁺ + C₃H₃N₂⁻ ⇌ [Rh(C₃H₄N₂)(OH)(H₂O)₄]²⁺ + H₂O", "known_error": "Against 553 binding constants that were measured, or follow from measured constants, ωB97M-V's values with no outer waters were 9.3 powers of ten off on average (185% of their mean size), with a mean error of +9.3. The other methods' average misses were: PBE0-D3(BJ) 10.0, r²SCAN-D4 10.1, LC-ωPBE-D3(BJ) 10.4, CCSD(T) 9.1 (on 188). Between like-charged cases that differ only in the ion or the ligand, the 2741 changes were off by 121% of their measured mean size, and 93% of the 1754 of a power of ten or more had the right sign. Within one oxidation state, the 2708 changes were off by 120% of their measured mean size, and 93% of the 1736 of a power of ten or more had the right sign. The check of ωB97M-V, whose marks were 2 powers of ten, 50% and 85%, was missed. For the 270 with a ligand that we class, like this one, as binding by one donor, the mean error was +6.9, with a standard deviation of 5.1. For the 51 with this case's charges, the mean error was +10.5, with a standard deviation of 5.4. Too few have this ion or this ligand to give an error for those.", "log₁₀ K of binding": {"ωB97M-V": 34.4, "PBE0-D3(BJ)": 36.5, "r²SCAN-D4": 36.6, "LC-ωPBE-D3(BJ)": 37.0, "CCSD(T)": 36.3}, "agreement": "The 5 methods agree in sign, and span 2.6, or 8% of ωB97M-V's value. They share the structures and the model of the water, whose errors aren't in that spread.", "in_another_continuum": {"ωB97M-V in C-PCM": 44.7}}], "free_energy's_parts_kJ_per_mol": {"ωB97M-V energy in a vacuum": -1587.3, "ωB97M-V SMD solvation": 1388.5, "B3LYP-D4 nuclear motion, with spin and symmetry": 2.3, "total with no outer waters": -196.5, "ωB97M-V change to the model with outer waters": 82.8, "total with 12 outer waters": -113.8}, "species": [{"species": "[Rh(H₂O)₆]³⁺", "spin": "singlet", "spins_tried": ["singlet"], "coordination_number": 6, "shape": "octahedral", "bonds_to_the_centre": [{"donor": "H₂O", "B3LYP-D4_lengths_Å": [2.039, 2.039, 2.04, 2.04, 2.041, 2.042], "ωB97M-V_bond_orders": [0.37, 0.37, 0.37, 0.37, 0.37, 0.37]}], "ωB97M-V_charges_e": {"Rh": 1.47, "H₂O, on average": 0.26}, "most_positive_proton": {"on": "O", "ωB97M-V_charge_e": 0.458, "B3LYP-D4_bond_length_Å": 0.976}, "ωB97M-V_levels_eV": {"highest filled": -11.937, "lowest empty": -0.807}, "ωB97M-V_dipole_D": 5.54, "ωB97M-V_SMD_solvation_energy_kJ_per_mol": -2022.3, "CCSD_T1_diagnostic": 0.0169, "B3LYP-D4_zero_point_energy_kJ_per_mol": 412.5, "symmetry_number": 24, "searched": {"relaxations by the learned potential": 264, "constitutions ranked by DFT": 4, "forms that DFT began to relax": 5}, "its_clusters_with_outer_waters": [{"hydrogen_bonds_given_to_the_outer_waters": 12, "hydrogen_bonds_taken_from_them": 3, "ωB97M-V_charge_on_them_e": 1.0, "B3LYP-D4_bonds_to_the_centre_Å": {"H₂O": [2.039, 2.041, 2.051, 2.056, 2.058, 2.059]}, "ωB97M-V_chemical_potential_less_that_with_no_outer_waters_kJ_per_mol": -100.4}, {"hydrogen_bonds_given_to_the_outer_waters": 12, "hydrogen_bonds_taken_from_them": 4, "ωB97M-V_charge_on_them_e": 0.99, "B3LYP-D4_bonds_to_the_centre_Å": {"H₂O": [2.039, 2.042, 2.045, 2.051, 2.061, 2.067]}, "ωB97M-V_chemical_potential_less_that_with_no_outer_waters_kJ_per_mol": -102.0}, {"hydrogen_bonds_given_to_the_outer_waters": 12, "hydrogen_bonds_taken_from_them": 3, "ωB97M-V_charge_on_them_e": 1.0, "B3LYP-D4_bonds_to_the_centre_Å": {"H₂O": [2.043, 2.046, 2.048, 2.051, 2.059, 2.06]}, "ωB97M-V_chemical_potential_less_that_with_no_outer_waters_kJ_per_mol": -105.0}]}, {"species": "C₃H₃N₂⁻", "spin": "singlet", "ωB97M-V_most_negative_donor's_charge_e": -0.42, "ωB97M-V_levels_eV": {"highest filled": -8.296, "lowest empty": 1.529}, "ωB97M-V_dipole_D": 5.04, "ωB97M-V_SMD_solvation_energy_kJ_per_mol": -266.8, "CCSD_T1_diagnostic": 0.0121, "B3LYP-D4_zero_point_energy_kJ_per_mol": 150.2, "symmetry_number": 2, "searched": {"relaxations by the learned potential": 132, "constitutions ranked by DFT": 1, "forms that DFT began to relax": 1}, "its_clusters_with_outer_waters": [{"hydrogen_bonds_given_to_the_outer_waters": 0, "hydrogen_bonds_taken_from_them": 4, "ωB97M-V_charge_on_them_e": -0.35, "ωB97M-V_chemical_potential_less_that_with_no_outer_waters_kJ_per_mol": -16.6}, {"hydrogen_bonds_given_to_the_outer_waters": 0, "hydrogen_bonds_taken_from_them": 4, "ωB97M-V_charge_on_them_e": -0.35, "ωB97M-V_chemical_potential_less_that_with_no_outer_waters_kJ_per_mol": -19.3}, {"hydrogen_bonds_given_to_the_outer_waters": 0, "hydrogen_bonds_taken_from_them": 4, "ωB97M-V_charge_on_them_e": -0.35, "ωB97M-V_chemical_potential_less_that_with_no_outer_waters_kJ_per_mol": -20.1}]}, {"species": "[Rh(C₃H₄N₂)(OH)(H₂O)₄]²⁺", "spin": "singlet", "spins_tried": ["singlet"], "coordination_number": 6, "shape": "octahedral", "opposite_each_other": ["H₂O and H₂O", "H₂O and OH", "H₂O and ring N of C₃H₄N₂"], "bonds_to_the_centre": [{"donor": "ring N of C₃H₄N₂", "B3LYP-D4_lengths_Å": [1.995], "ωB97M-V_bond_orders": [0.5]}, {"donor": "OH", "B3LYP-D4_lengths_Å": [1.974], "ωB97M-V_bond_orders": [0.59]}, {"donor": "H₂O", "B3LYP-D4_lengths_Å": [2.051, 2.052, 2.097, 2.131], "ωB97M-V_bond_orders": [0.35, 0.35, 0.27, 0.24]}], "ωB97M-V_charges_e": {"Rh": 1.35, "C₃H₄N₂": 0.32, "H₂O, on average": 0.21, "OH": -0.51}, "the_ligands'_movable_protons_are_on": {"ring N": 1}, "most_positive_proton": {"on": "O", "ωB97M-V_charge_e": 0.45, "B3LYP-D4_bond_length_Å": 0.975}, "ωB97M-V_levels_eV": {"highest filled": -9.89, "lowest empty": -0.058}, "ωB97M-V_dipole_D": 6.26, "ωB97M-V_SMD_solvation_energy_kJ_per_mol": -869.8, "CCSD_T1_diagnostic": 0.0179, "B3LYP-D4_zero_point_energy_kJ_per_mol": 498.3, "symmetry_number": 1, "searched": {"relaxations by the learned potential": 176, "constitutions ranked by DFT": 8, "forms that DFT began to relax": 7}, "B3LYP-D4_harmonic_wavenumbers_cm⁻¹": "27i 43 69 74 97 129 136 148 158 168 175 189 194 211 237 247 287 308 392 413 450 455 565 604 613 617 646 647 673 723 754 769 777 800 813 895 922 937 962 983 1050 1077 1124 1220 1282 1410 1448 1520 1557 1591 1591 1596 1598 3267 3277 3285 3453 3684 3693 3704 3719 3759 3762 3765 3774 3790", "B3LYP-D4_atoms_Å": "Rh 0.000 0.000 0.000; C -0.867 3.918 0.844; C -0.325 3.638 2.096; C 0.048 2.285 2.044; N -0.255 1.793 0.835; N -0.806 2.786 0.120; H -1.287 4.829 0.422; H -0.214 4.320 2.935; H 0.511 1.654 2.798; O 1.873 0.514 -0.660; O 0.885 -0.757 1.784; O -1.848 -0.583 0.674; O 0.210 -1.883 -0.899; O -0.730 0.759 -1.669; H 0.229 -0.945 2.478; H -1.505 0.234 -1.926; H 2.331 1.152 -0.083; H -0.085 -1.865 -1.827; H -2.553 0.062 0.482; H -1.087 2.568 -0.843; H 1.360 -1.595 1.646; H 1.133 -2.192 -0.926; H 1.830 0.934 -1.540; H -2.143 -1.422 0.272", "its_clusters_with_outer_waters": [{"hydrogen_bonds_given_to_the_outer_waters": 10, "hydrogen_bonds_taken_from_them": 5, "ωB97M-V_charge_on_them_e": 0.5, "B3LYP-D4_bonds_to_the_centre_Å": {"ring N of C₃H₄N₂": [2.012], "OH": [2.013], "H₂O": [2.051, 2.064, 2.093, 2.096]}, "ωB97M-V_chemical_potential_less_that_with_no_outer_waters_kJ_per_mol": -47.4}], "the_first_cluster's_B3LYP-D4_atoms_Å": "Rh 0.000 0.000 0.000; C -0.479 3.710 1.821; C 0.714 3.355 2.442; C 1.024 2.086 1.932; N 0.076 1.707 1.062; N -0.829 2.699 1.005; H -1.101 4.600 1.898; H 1.282 3.932 3.166; H 1.869 1.436 2.140; O 1.811 0.456 -0.848; O 1.005 -0.933 1.585; O -1.760 -0.523 0.943; O -0.036 -1.792 -1.082; O -0.946 0.952 -1.500; H 0.507 -0.735 2.422; H -1.130 0.318 -2.212; H 2.053 1.428 -0.740; H -0.221 -1.636 -2.055; H -2.627 -0.121 0.623; H -1.647 2.662 0.371; H 1.001 -1.936 1.532; H 0.829 -2.295 -1.044; H 1.789 0.334 -1.848; H -1.881 -1.510 0.890; O 1.726 0.422 -3.484; H 1.392 1.344 -3.536; H 2.603 0.402 -3.942; O -0.725 -0.296 3.567; H -0.981 -1.020 4.158; H -1.378 -0.319 2.838; O 2.210 -3.201 -0.883; H 2.941 -2.562 -0.670; H 2.509 -3.731 -1.637; O 0.462 2.790 -2.791; H -0.130 3.424 -3.221; H -0.120 2.145 -2.288; O 2.399 3.028 -0.924; H 1.692 3.171 -1.601; H 2.134 3.556 -0.155; O -2.923 2.503 -0.886; H -2.218 1.899 -1.277; H -3.101 3.199 -1.535; O 3.930 -1.232 -0.217; H 3.228 -0.552 -0.334; H 4.109 -1.248 0.736; O 0.941 -3.593 1.539; H -0.006 -3.701 1.317; H 1.411 -3.709 0.685; O -4.121 0.438 0.309; H -4.589 -0.138 -0.315; H -3.898 1.255 -0.203; O -0.484 -1.118 -3.586; H 0.361 -0.630 -3.754; H -0.571 -1.782 -4.286; O -1.703 -3.178 0.581; H -2.467 -3.717 0.324; H -1.239 -2.937 -0.250; O 4.173 0.374 -4.694; H 4.880 0.144 -4.070; H 4.257 -0.278 -5.408"}], "run_times": ["a search by a learned potential (OrbMol-v2, with a cheap continuum), with single points by B3LYP-D4 in C-PCM water in PySCF, 3 runs (3 to 19 atoms): 18 to 146 s each on 8 vCPUs (AMD EPYC).", "relaxation of the likeliest forms by B3LYP-D4 in C-PCM water, in PySCF, 2 runs (19 to 24 atoms): 352 to 1,123 s each on 8 vCPUs (AMD EPYC, Intel Xeon).", "a search by a learned potential (OrbMol-v2, with a cheap continuum), with single points and forces by B3LYP-D4 in C-PCM water in PySCF, 2 runs (19 to 24 atoms): 122 to 714 s each on 8 vCPUs (AMD EPYC).", "relaxation of the likeliest forms by B3LYP-D4 in C-PCM water, in PySCF, 2 runs (3 to 8 atoms): 17 to 24 s each on 4 vCPUs (AMD EPYC).", "vibrations by B3LYP-D4 in C-PCM water, in PySCF, 2 runs (3 to 8 atoms): 5 to 60 s each on 4 vCPUs (AMD EPYC).", "def2-TZVPD single points in PySCF, in four functionals in SMD water, and in ωB97M-V also in C-PCM and a vacuum, 10 runs (3 to 24 atoms): 11 to 1,401 s each on 4 vCPUs (AMD EPYC, Intel Xeon).", "vibrations by B3LYP-D4 in C-PCM water, in PySCF, 2 runs (19 to 24 atoms): 204 to 494 s each on 16 vCPUs (AMD EPYC).", "a search of outer waters by a learned potential (OrbMol-v2, with a cheap continuum), 7 runs (44 to 60 atoms): 498 to 1,098 s each on 32 vCPUs (AMD EPYC, Intel Xeon).", "relaxation with outer waters by B3LYP-D4 in C-PCM water, in PySCF, 7 runs (44 to 60 atoms): 412 to 1,111 s each on 16 vCPUs (AMD EPYC).", "vibrations with outer waters by B3LYP-D4 in C-PCM water, in PySCF, 12 runs (44 to 60 atoms): 1,230 to 2,317 s each on 32 vCPUs (AMD EPYC, Intel Xeon).", "def2-TZVPD single points in PySCF, in three functionals in SMD water, 6 runs (44 to 55 atoms): 518 to 1,508 s each on 16 vCPUs (AMD EPYC).", "def2-TZVPD single points in PySCF, in three functionals in SMD water (60 atoms): 1,141 s on 32 vCPUs (AMD EPYC)."]}